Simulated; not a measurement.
{"material": "amorphous HfSiO₄", "defect": "As in place of Si", "method": "These results are calculated by density functional theory, in the hybrid HSE06 unless a key names another functional. The film is modelled by 6 periodic cells, with no surface, which were chosen from 8 for a low energy, a wide gap and few dangling bonds. First the learned potential PET-MAD-S 1.6 quenched them from the melt at about 70 K/ps, with springs to keep hot anions from pairing. r²SCAN then aged each by keeping whichever of over 100 local disturbances lowered it, and r²SCAN+rVV10 relaxed it to zero stress. Plain r²SCAN then relaxed its atoms once more. Each site is a random Si atom of a cell. The film only relaxes about the defect, and isn't melted or annealed with it, so an impurity that was there during growth may be bonded otherwise. Our plane-wave PAW DFT code relaxed each charge at fixed volume and spin, first in r²SCAN (500 eV) from distorted starts and from the neighbouring charges' structures, and then in HSE06 (450 eV) from the best of those, at Γ. Spin–orbit coupling and zero-point motion are left out. Charged cells have Kumagai and Oba's correction, and vertical levels that of Gake et al., both in our own code, with the film's dielectric constants from perturbation theory in r²SCAN, at Γ in one to three of its cells.", "known_error": "In our tests, mostly on vacancies, H and main-group guests in oxides and nitrides, a site's thermodynamic level in HSE06 moved by 0.05 eV in VASP at the same structures (root mean square), by 0.2 in a cell four times as large, and by 0.2 with 60% more starts, which moved a mean of six sites by 0.1. Most hardly moved, and a few by 1 eV or more. Those starts moved HSE06's vertical levels by 0.4 eV, and formation energies in both HSE06 and r²SCAN by 0.2, apart from two sites in Si₃N₄. Where we compared them, HSE06's gaps of such cells lay from about 1.5 eV under measured ones (SiO₂ and AlN) to about 1 over (Nb₂O₅), so whether a level near an edge is in a real film's gap isn't settled.", "check_against_measurements": "In HSE06, eleven vertical levels in amorphous oxides were 0.9 eV from measured absorption, photoemission and detrapping energies (root mean square), which misses our bar of 0.6, though an absorption also has the attraction that these leave out. The error in a change was 1.2 eV, against 2.1 for predicting none. HSE06's thermodynamic levels in two silicate glasses failed against redox potentials in melts: under 80% of pairs were in order, and changes were worse than predicting none. A melt compensates each charge and these cells don't, and the errors follow the defect's charge, by about 1 eV for each unit.", "definitions": "A level is the Fermi level at which two relaxed charges are equal in energy, whatever barrier lies between them. A vertical level keeps the atoms of its first charge, and has no attraction between electron and hole. Each method's edges are its own highest filled and lowest empty levels of the same cell with nothing added. They can be tail states, and they and the film's own traps can lie on the miscoordinated atoms that a fast quench leaves. U is the level at which a charge gains an electron less that at which it loses one. It is given only at sites where every carrier is on or beside the defect, and the spin on the As changes in both steps with no bond between anions made or broken, so its mean needn't be the difference of the mean levels. A carrier counts as spread if under about half of it lies in a sphere of 15 atoms' volume. So small a cell can't hold a shallow, hydrogen-like state. A state with no unpaired electron is spin-restricted. Each method has its own state of each charge, which is the lowest that it found, except that one with a spread carrier has to be 0.7 eV lower to count, and one with a carrier trapped elsewhere 0.5 eV. Charges that weren't tried can be lower, as the film itself can trap further carriers. A bond is any contact within 0.45 Å of the covalent radii's sum that no third atom bridges at over 80°. Formation energies have the Fermi level at the method's own valence edge, and exchange atoms with black As and Si. They leave out what the glass itself gained, where undoing the defect shows a gain. If the As held all the change, its formal valence would be the charge plus 4. An atom's spin or share is that in its Voronoi cell.", "charges_tried": ["+1", "0", "−1"], "site": "4 of 6", "place_angstrom": [6.72, 6.18, 1.47], "bonds_of_the_Si_that_was_there_in_r2scan": "O at 1.58, O at 1.62, O at 1.62, O at 1.65 Å", "the_host_cells_atoms_by_number_of_bonds_in_r2scan": {"Hf": {"5": 4, "6": 9, "7": 5}, "O": {"2": 37, "3": 33, "4": 2}, "Si": {"4": 18}}, "structure_before_relaxing_made_from_the_r2scan_host": {"lattice_angstrom": [[11.671, 0.136, -0.065], [0.136, 11.793, 0.113], [-0.066, 0.114, 11.023]], "positions_angstrom": {"Hf1": [11.41, 11.2, 8.56], "Hf2": [4.65, 9.94, 5.41], "Hf3": [6.62, 8.73, 2.95], "Hf4": [5.67, 0.86, 3.98], "Hf5": [9.27, 8.8, 1.05], "Hf6": [10.23, 3.2, 1.16], "Hf7": [3.83, 8.27, 1.97], "Hf8": [5.29, 6.45, 5.55], "Hf9": [5.61, 5.52, 9.22], "Hf10": [6.31, 8.98, 8.08], "Hf11": [10.28, 2.3, 8.36], "Hf12": [6.39, 11.01, 0.47], "Hf13": [8.24, 10.66, 5.15], "Hf14": [5.71, 2.35, 0.66], "Hf15": [7.97, 11.83, 8.65], "Hf16": [9.15, 7.39, 5.7], "Hf17": [7.79, 4.68, 6.71], "Hf18": [9.25, 2.15, 4.93], "O19": [7.54, 10.64, 6.95], "O20": [0.67, 1.09, 8.43], "O21": [11.48, 3.58, 7.49], "O22": [1.17, 6.86, 9.68], "O23": [1.81, 2.32, 6.34], "O24": [0.93, 4.69, 5.54], "O25": [10.71, 7.82, 8.32], "O26": [3.38, 10.98, 4.02], "O27": [9.76, 3.53, 10.1], "O28": [8.96, 8.13, 10.3], "O29": [9.8, 1.26, 1.34], "O30": [9.29, 5.88, 3.7], "O31": [0.27, 10.84, 6.74], "O32": [4.72, 10.29, 7.57], "O33": [9.98, 5.2, 1.3], "O34": [6.14, 0.87, 2.03], "O35": [3.28, 0.73, 7.89], "O36": [2.2, 9.01, 2.75], "O37": [5.1, 0.8, 10.74], "O38": [0.75, 9.47, 9.25], "O39": [7.55, 3.04, 0.27], "O40": [1.28, 7.79, 7.23], "O41": [2.63, 3.85, 2.88], "O42": [7.49, 4.55, 8.91], "O43": [5.82, 8.44, 6.19], "O44": [0.48, 3.04, 1.47], "O45": [7.77, 3.82, 4.8], "O46": [8.24, 8.19, 7.69], "O47": [6.71, 10.28, 9.63], "O48": [8.19, 11.91, 10.83], "O49": [2.85, 3.02, 0.34], "O50": [10.01, 11.86, 4.85], "O51": [3.21, 7.4, 0.32], "O52": [4.95, 3.49, 9.88], "O53": [6.02, 0.78, 8.04], "O54": [11.15, 2.63, 5.03], "O55": [9.58, 10.19, 8.83], "O56": [1.72, 5.28, 0.78], "O57": [2.62, 9.2, 5.48], "O58": [9.0, 2.96, 6.75], "O59": [11.02, 7.04, 5.2], "O60": [4.76, 8.36, 3.94], "O61": [8.16, 2.05, 8.95], "O62": [5.77, 5.23, 7.15], "O63": [3.35, 5.34, 9.81], "O64": [4.64, 2.51, 4.15], "O65": [10.49, 0.72, 9.95], "O66": [5.55, 7.44, 8.97], "O67": [5.17, 9.63, 1.46], "O68": [9.67, 0.57, 7.51], "O69": [6.45, 5.68, 0.0], "O70": [5.45, 6.95, 2.13], "O71": [7.2, 4.95, 2.42], "O72": [1.85, 6.92, 4.72], "O73": [10.32, 10.45, 0.78], "O74": [4.59, 5.15, 4.21], "O75": [0.56, 10.4, 4.23], "O76": [7.75, 9.99, 1.79], "O77": [9.26, 3.27, 3.03], "O78": [0.17, 5.55, 3.18], "O79": [9.28, 5.81, 6.89], "O80": [6.27, 10.54, 4.17], "O81": [7.31, 6.32, 5.37], "O82": [7.77, 7.42, 1.72], "O83": [2.49, 3.04, 8.75], "O84": [10.49, 7.73, 2.14], "O85": [10.0, 9.55, 5.61], "O86": [8.04, 8.71, 4.37], "O87": [7.51, 0.94, 4.7], "O88": [4.97, 3.69, 1.9], "O89": [4.8, 0.22, 5.76], "O90": [3.67, 6.99, 6.59], "Si91": [9.37, 8.56, 8.81], "Si92": [3.33, 3.66, 9.94], "Si93": [0.61, 7.98, 8.66], "Si94": [10.43, 6.18, 2.49], "Si95": [9.82, 11.92, 0.34], "Si96": [11.12, 10.73, 5.34], "Si97": [4.7, 0.16, 7.4], "Si98": [4.22, 3.85, 3.33], "Si99": [2.11, 9.98, 4.02], "Si100": [0.49, 3.26, 6.1], "Si101": [2.05, 1.76, 7.84], "Si102": [0.53, 5.99, 4.7], "Si103": [2.3, 6.34, 10.68], "Si104": [8.12, 3.38, 9.85], "Si105": [1.89, 3.8, 1.45], "Si106": [8.33, 4.56, 3.47], "Si107": [2.34, 7.66, 6.06], "As108": [6.72, 6.18, 1.47]}}, "gap_in_hse06_ev": 5.93, "gap_in_r2scan_ev": 4.77, "levels": [{"charges": "+1/0", "above_valence_edge_in_hse06_ev": 3.83, "below_conduction_edge_in_hse06_ev": 2.1, "above_valence_edge_in_r2scan_ev": 2.92}, {"charges": "0/−1", "above_valence_edge_in_hse06_ev": 2.52, "below_conduction_edge_in_hse06_ev": 3.41, "above_valence_edge_in_r2scan_ev": 1.69}, {"charges": "+1/−1", "above_valence_edge_in_hse06_ev": 3.18, "below_conduction_edge_in_hse06_ev": 2.76, "above_valence_edge_in_r2scan_ev": 2.3}], "vertical_levels": [{"from_charge": "0", "to_charge": "+1", "above_valence_edge_in_hse06_ev": 0.85, "below_conduction_edge_in_hse06_ev": 5.09}, {"from_charge": "0", "to_charge": "−1", "above_valence_edge_in_hse06_ev": 4.51, "below_conduction_edge_in_hse06_ev": 1.43}, {"from_charge": "−1", "to_charge": "0", "above_valence_edge_in_hse06_ev": 0.81, "below_conduction_edge_in_hse06_ev": 5.13}], "u_by_charge_in_hse06_ev": {"0": -1.31}, "states_in_hse06": [{"charge": "+1", "unpaired_electrons": 0, "lowest_of_the_charges_tried_at_fermi_levels": "below 3.18 eV", "formation_energy_in_r2scan_ev": 3.59, "correction_included_in_hse06_ev": 0.15, "bonds_of_the_added_As": "O at 1.63, O at 1.66, O at 1.69, O at 1.70 Å", "unpaired_electrons_tried_in_either_method": [0], "starts": {"HSE06": 1, "r²SCAN": 10}, "largest_force_ev_per_angstrom": 0.012, "relaxed_positions_of_atoms_that_moved_over_0.15_angstrom": {"Hf3": [6.76, 8.63, 3.31], "Hf5": [9.35, 8.88, 1.15], "Hf6": [10.1, 3.26, 1.28], "Hf8": [5.12, 6.44, 5.39], "Hf9": [5.5, 5.47, 9.09], "Hf12": [6.46, 10.91, 0.59], "Hf13": [8.35, 10.81, 5.23], "Hf16": [9.49, 7.77, 6.03], "Hf17": [7.71, 4.48, 6.79], "Hf18": [9.29, 2.24, 4.75], "O22": [1.12, 6.82, 9.53], "O25": [10.65, 7.88, 8.13], "O26": [3.63, 11.06, 3.99], "O28": [9.2, 8.09, 10.43], "O31": [0.45, 11.13, 6.73], "O36": [2.29, 9.24, 2.67], "O37": [5.12, 0.64, 10.79], "O40": [1.25, 7.93, 7.12], "O42": [7.36, 4.41, 8.87], "O45": [7.5, 4.09, 4.8], "O46": [8.25, 8.23, 7.89], "O47": [6.77, 10.16, 9.71], "O50": [10.09, 12.02, 4.8], "O51": [3.01, 7.55, 0.24], "O57": [2.63, 9.32, 5.37], "O59": [11.06, 6.89, 5.39], "O62": [5.77, 5.3, 7.01], "O64": [4.49, 2.38, 4.14], "O67": [5.3, 9.47, 1.5], "O69": [6.59, 5.63, -0.21], "O70": [5.01, 6.55, 1.83], "O71": [7.22, 4.88, 2.27], "O72": [1.76, 7.0, 4.61], "O74": [4.43, 5.01, 4.24], "O75": [0.74, 10.72, 4.2], "O76": [7.84, 9.92, 2.03], "O79": [8.64, 6.06, 6.5], "O80": [6.36, 10.45, 4.31], "O81": [6.8, 6.58, 4.16], "O82": [7.51, 7.48, 1.65], "O84": [10.42, 7.75, 2.28], "O85": [10.26, 9.78, 5.69], "O86": [8.29, 8.77, 4.64], "O88": [4.93, 3.54, 1.93], "O90": [3.6, 7.14, 6.44], "Si91": [9.41, 8.61, 8.95], "Si96": [11.31, 11.01, 5.32], "Si98": [4.09, 3.72, 3.32], "Si99": [2.26, 10.21, 3.94], "Si106": [7.76, 5.29, 3.76], "Si107": [2.26, 7.8, 5.92], "As108": [6.54, 6.12, 1.34]}}, {"charge": "0", "unpaired_electrons": 1, "carriers": "on or beside the defect", "formation_energy_in_r2scan_ev": 6.51, "bonds_of_the_added_As": "O at 1.74, O at 1.75, O at 1.75, O at 1.89 Å", "atoms_with_most_spin": [{"atom": "As108", "spin": 0.41}, {"atom": "O69", "spin": 0.23, "from_the_added_atom_angstrom": 1.7, "bonds": "As at 1.74, Hf at 2.02 Å"}, {"atom": "O82", "spin": 0.2, "from_the_added_atom_angstrom": 1.9, "bonds": "As at 1.89, Hf at 2.06, Hf at 2.10 Å"}], "unpaired_electrons_tried_in_either_method": [1], "starts": {"HSE06": 1, "r²SCAN": 20}, "largest_force_ev_per_angstrom": 0.052, "relaxed_positions_of_atoms_that_moved_over_0.15_angstrom": {"Hf9": [5.5, 5.46, 9.08], "O52": [4.85, 3.41, 9.71], "O64": [4.62, 2.51, 4.3], "O69": [5.9, 5.31, 0.05], "O70": [5.63, 7.06, 2.01], "O82": [7.99, 7.53, 1.94], "O83": [2.33, 3.01, 8.78], "O88": [4.99, 3.56, 2.02], "As108": [6.89, 6.19, 1.17]}}, {"charge": "−1", "unpaired_electrons": 0, "carriers": "on or beside the defect", "lowest_of_the_charges_tried_at_fermi_levels": "above 3.18 eV", "formation_energy_in_r2scan_ev": 8.2, "correction_included_in_hse06_ev": 0.04, "bonds_of_the_added_As": "O at 1.80, O at 1.80, O at 1.82, O at 2.27 Å", "unpaired_electrons_tried_in_either_method": [0, 2], "starts": {"HSE06": 1, "r²SCAN": 21}, "largest_force_ev_per_angstrom": 0.042, "relaxed_positions_of_atoms_that_moved_over_0.15_angstrom": {"Hf4": [5.65, 1.1, 3.93], "Hf6": [10.44, 3.18, 1.15], "Hf12": [6.43, 11.14, 0.57], "Hf14": [5.58, 2.49, 0.65], "O23": [1.81, 2.46, 6.44], "O24": [0.83, 4.77, 5.66], "O33": [10.16, 5.16, 1.24], "O36": [2.3, 8.89, 2.78], "O41": [2.78, 3.78, 2.95], "O44": [0.72, 2.96, 1.41], "O49": [3.25, 3.11, 0.45], "O52": [4.85, 3.38, 9.51], "O56": [1.86, 5.23, 0.84], "O60": [4.88, 8.28, 3.92], "O63": [3.24, 5.3, 9.7], "O64": [4.48, 2.54, 4.8], "O66": [5.69, 7.36, 9.12], "O69": [5.63, 4.92, 0.23], "O70": [5.65, 7.04, 1.91], "O82": [8.09, 7.59, 2.08], "O83": [2.22, 2.9, 9.02], "O84": [10.74, 7.69, 1.99], "O86": [7.95, 8.81, 4.53], "O88": [5.21, 2.97, 2.58], "Si98": [4.26, 3.7, 3.71], "Si105": [2.1, 3.77, 1.51], "As108": [6.84, 6.04, 1.0]}}]}